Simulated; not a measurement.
{"material": "amorphous Si₅₀Al₃₅Sr₁₅ oxynitride with 11% N", "family": "silicate glasses and oxynitrides", "design": {"base": "Si", "second": "Al", "second_percent": 35, "third": "Sr", "third_percent": 15, "fourth": null, "fourth_percent": 0, "nitrogen": 11}, "nominal_atomic_percent": {"Al": 13.53, "N": 6.75, "O": 54.61, "Si": 19.32, "Sr": 5.8}, "method": "One cell of this glass, which learned potentials quenched from the melt and DFT then relaxed. One cell's values scatter about the glass's. Springs kept the hot anions from pairing. So fast a quench leaves more disorder than a real glass has, and the composition may really crystallise or unmix. VASP then calculated the cells in r²SCAN+rVV10 at one k-point, without spin. A learned potential proposes how the ions follow a strain or a field, and directions in which it slides are pinned. That can leave one cell's modulus a fifth too high. The moduli are Voigt's averages, an upper bound. Neighbours are counted within 1.32 times the cation's usual distance to its three nearest anions, and their means are over the cations. The mean bond length averages each kind of bond's median. The formation energy is from the elements' crystals and molecules, with no correction. The electrons' responses are plain r²SCAN's. The spectrum is of independent electrons on a finer mesh, with the empty bands raised by HSE06's shift. Tauc's line is fitted where α is 30,000 to 200,000 per cm, and no gap is given where it ends well below the cells' lowest transitions. The index is at 633 nm, from ε∞ in a finite field, with that spectrum's dispersion.", "check_against_measurements": {"summary": "Against measurements on dense films and bulk glasses of oxides and oxynitrides, this method's mean error, and its root-mean-square error in a change, were: density 1% low and 5% (45 cases); Young's modulus 18% low and 21% (29 cases); index 1% high and 3% (34 cases); dielectric constant κ 3% low and 37% (76 cases); Tauc gap 13% low and 23% (31 cases, and 1 with no value). Over amorphous materials of all sorts, they were 1% high and 2% for 50 bond lengths, and 1% high and 13% for 53 coordination numbers. No formation energy or thermal conductivity was compared.", "properties": {"density": {"bar": "met", "least_change_taken_as_resolved": "12%"}, "Young's modulus": {"bar": "missed, with an error in a change of 21% (23% among films), against a bar of 11% and 64% for predicting no change", "least_change_taken_as_resolved": "26%"}, "refractive index": {"bar": "missed, with an error in a change of 4.1% among films, against a bar of 3.5% and 19% for predicting no change", "least_change_taken_as_resolved": "7%"}, "dielectric constant κ": {"bar": "missed, with an error in a change of 37% (45% among films), against a bar of 15% and 90% for predicting no change", "least_change_taken_as_resolved": "45%"}, "Tauc gap": {"bar": "missed, with an error in a change of 23%, against a bar of 9% and 39% for predicting no change", "least_change_taken_as_resolved": "26%"}, "mean bond length": {"bar": "missed, with an error in a change of 2.7% among films, against a bar of 2% and 22% for predicting no change", "least_change_taken_as_resolved": "4%"}, "mean coordination number": {"bar": "missed, with an error in a change of 13% (15% among films), against a bar of 10% and 69% for predicting no change", "least_change_taken_as_resolved": "17%"}}}, "atoms_in_the_cell": {"Al": 13, "N": 7, "O": 53, "Si": 19, "Sr": 6}, "density_g_per_cm3": 2.919, "youngs_modulus_gpa": 87.173, "mean_coordination": 4.632, "mean_bond_length_angstrom": 1.938, "formation_energy_ev_per_atom": -2.877, "bulk_modulus_gpa": 57.495, "shear_modulus_gpa": 34.944, "failures": [], "structure_from_the_learned_potential": {"cubic_cell_side_angstrom": 11.05, "positions_angstrom": {"Al": [[1.867, 2.459, 3.893], [7.46, 3.653, 9.356], [1.576, 9.626, 9.492], [8.833, 3.031, 0.902], [10.299, 10.366, 8.805], [7.185, 6.391, 2.82], [8.464, 7.837, 9.653], [7.662, 8.127, 5.438], [4.646, 2.213, 10.184], [10.75, 4.784, 8.087], [9.59, 2.21, 3.63], [5.952, 4.709, 0.455], [3.217, 3.628, 6.627]], "N": [[4.993, 1.253, 8.643], [6.716, 7.6, 9.997], [8.545, 2.135, 10.404], [0.127, 2.989, 4.035], [0.693, 9.806, 7.818], [7.051, 10.762, 3.752], [6.846, 7.938, 3.723]], "O": [[9.778, 0.94, 8.287], [2.23, 3.76, 5.12], [7.261, 3.574, 1.699], [2.192, 2.65, 7.678], [6.998, 9.101, 1.227], [8.743, 9.521, 5.543], [6.06, 9.436, 5.796], [4.514, 4.162, 1.409], [9.692, 0.709, 4.572], [8.983, 9.677, 2.85], [0.201, 5.693, 4.945], [0.376, 2.258, 9.67], [5.442, 2.564, 3.254], [4.582, 8.571, 0.465], [8.952, 9.42, 9.323], [9.422, 3.764, 8.667], [2.913, 2.909, 10.191], [7.134, 2.762, 7.773], [4.353, 10.749, 4.461], [4.853, 3.111, 6.538], [2.039, 0.94, 4.729], [6.883, 7.572, 6.968], [2.204, 9.452, 5.408], [2.618, 9.781, 1.672], [6.059, 6.532, 1.414], [7.696, 4.972, 10.8], [1.134, 4.647, 9.124], [4.883, 5.691, 10.338], [8.653, 6.345, 1.889], [11.041, 3.76, 6.645], [4.897, 9.564, 8.019], [6.154, 0.958, 6.095], [4.321, 7.628, 5.995], [2.147, 8.265, 10.443], [0.222, 10.478, 10.335], [9.981, 4.389, 0.739], [2.809, 7.152, 1.727], [9.564, 6.762, 10.428], [4.507, 1.559, 0.793], [8.056, 2.947, 4.178], [2.141, 7.649, 7.388], [0.086, 8.108, 5.712], [10.239, 6.279, 7.406], [5.932, 3.345, 10.275], [9.473, 1.776, 1.96], [4.729, 7.114, 8.229], [8.819, 6.736, 5.286], [2.824, 2.442, 2.48], [6.763, 5.251, 8.463], [3.301, 0.207, 6.879], [3.219, 5.281, 7.074], [6.588, 5.009, 3.781], [2.963, 10.742, 9.477]], "Si": [[5.789, 2.011, 7.317], [10.328, 6.718, 5.84], [6.04, 7.911, 0.472], [2.947, 8.476, 0.804], [7.335, 9.263, 2.833], [8.737, 10.515, 4.299], [4.072, 10.943, 8.307], [5.921, 10.854, 5.018], [2.996, 10.881, 5.36], [0.542, 4.142, 5.174], [9.035, 5.672, 0.473], [1.23, 8.784, 6.616], [6.827, 3.469, 3.259], [1.688, 3.104, 9.143], [4.377, 2.663, 1.99], [5.848, 6.335, 9.222], [9.771, 2.24, 9.298], [3.491, 6.808, 7.161], [5.483, 8.424, 7.0]], "Sr": [[3.911, 8.235, 3.576], [0.24, 1.216, 6.447], [2.595, 5.406, 0.153], [7.364, 4.765, 6.217], [9.007, 10.852, 0.533], [2.026, 0.768, 0.639]]}}, "structure_relaxed_by_dft": {"cubic_cell_side_angstrom": 11.025, "positions_angstrom": {"Al": [[1.845, 2.459, 3.865], [7.448, 3.641, 9.353], [1.541, 9.622, 9.458], [8.814, 3.006, 0.907], [10.233, 10.343, 8.749], [7.178, 6.362, 2.835], [8.423, 7.788, 9.561], [7.644, 8.11, 5.457], [4.632, 2.204, 10.166], [10.718, 4.809, 8.089], [9.569, 2.179, 3.636], [5.945, 4.695, 0.469], [3.237, 3.627, 6.593]], "N": [[4.989, 1.255, 8.623], [6.682, 7.58, 9.982], [8.52, 2.133, 10.377], [0.112, 3.002, 4.026], [0.673, 9.805, 7.776], [7.076, 10.726, 3.755], [6.842, 7.911, 3.737]], "O": [[9.742, 0.952, 8.237], [2.228, 3.745, 5.102], [7.244, 3.551, 1.708], [2.214, 2.662, 7.652], [6.999, 9.057, 1.239], [8.742, 9.489, 5.567], [6.071, 9.415, 5.802], [4.513, 4.153, 1.429], [9.725, 0.686, 4.578], [9.002, 9.624, 2.86], [0.232, 5.704, 4.937], [0.381, 2.259, 9.612], [5.421, 2.53, 3.262], [4.566, 8.542, 0.516], [8.896, 9.381, 9.251], [9.394, 3.782, 8.658], [2.907, 2.905, 10.177], [7.144, 2.751, 7.768], [4.368, 10.704, 4.433], [4.877, 3.122, 6.519], [2.041, 0.934, 4.674], [6.896, 7.583, 7.015], [2.206, 9.43, 5.377], [2.588, 9.797, 1.645], [6.046, 6.493, 1.429], [7.681, 4.944, 10.787], [1.14, 4.659, 9.108], [4.856, 5.669, 10.329], [8.638, 6.327, 1.89], [11.007, 3.785, 6.642], [4.849, 9.552, 8.006], [6.155, 0.957, 6.082], [4.335, 7.614, 5.981], [2.142, 8.265, 10.395], [0.174, 10.461, 10.287], [9.964, 4.362, 0.747], [2.759, 7.154, 1.731], [9.527, 6.73, 10.374], [4.509, 1.541, 0.794], [8.031, 2.902, 4.194], [2.126, 7.645, 7.348], [0.075, 8.113, 5.666], [10.218, 6.304, 7.392], [5.919, 3.333, 10.263], [9.44, 1.746, 1.964], [4.704, 7.101, 8.219], [8.789, 6.707, 5.272], [2.796, 2.456, 2.45], [6.74, 5.233, 8.449], [3.293, 0.237, 6.832], [3.199, 5.28, 7.031], [6.582, 4.979, 3.795], [2.908, 10.766, 9.433]], "Si": [[5.796, 2.005, 7.306], [10.305, 6.721, 5.816], [6.024, 7.881, 0.487], [2.915, 8.475, 0.799], [7.35, 9.225, 2.841], [8.761, 10.47, 4.309], [4.037, 10.943, 8.278], [5.932, 10.828, 5.005], [3.001, 10.855, 5.314], [0.54, 4.143, 5.164], [9.021, 5.653, 0.473], [1.216, 8.784, 6.58], [6.806, 3.438, 3.27], [1.695, 3.116, 9.114], [4.362, 2.643, 1.99], [5.819, 6.315, 9.211], [9.739, 2.24, 9.264], [3.477, 6.805, 7.14], [5.476, 8.418, 7.009]], "Sr": [[3.93, 8.176, 3.552], [0.307, 1.229, 6.471], [2.582, 5.389, 0.191], [7.395, 4.716, 6.219], [8.934, 10.808, 0.511], [1.969, 0.789, 0.623]]}}, "run_times": ["melt and quench on the learned potential PET-MAD-S 1.6, 6 runs (96 to 101 atoms): 3,089 to 5,055 s each on 4 vCPUs (Intel Xeon).", "r²SCAN+rVV10 relaxation in VASP, 6 runs (96 to 101 atoms): 230 to 446 s each on 16 vCPUs (AMD EPYC, Intel Xeon).", "r²SCAN response to a field in VASP, 4 runs (96 to 101 atoms): 760 to 1,560 s each on 16 vCPUs (AMD EPYC, Intel Xeon).", "r²SCAN+rVV10 force constants in VASP, 4 runs (96 to 101 atoms): 470 to 770 s each on 16 vCPUs (AMD EPYC, Intel Xeon).", "r²SCAN+rVV10 elastic constants in VASP, 6 runs (96 to 101 atoms): 582 to 1,218 s each on 16 vCPUs (AMD EPYC, Intel Xeon).", "HSE06 levels in VASP, 4 runs (96 to 101 atoms): 99 to 169 s each on 16 vCPUs (AMD EPYC, Intel Xeon).", "r²SCAN optical spectrum in VASP, 4 runs (96 to 101 atoms): 408 to 960 s each on 16 vCPUs (AMD EPYC, Intel Xeon)."]}